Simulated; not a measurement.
{"formula": "NaClO3", "space_group": "P2_13", "property": "the elastic constants, and the bulk, shear and Young's moduli", "method": {"name": "small strains, starting from the crystal as relaxed in r²SCAN", "program": "VASP 6.6.1", "run_in": "r²SCAN", "as_run": ["VASP strained the relaxed crystal, in r²SCAN."], "in_general": "The cell is strained slightly along each independent direction, its atoms are relaxed, and the elastic constants are read from the stresses, in the ground state's own method and magnetic order. The moduli are Hill's means for a dense polycrystal at 0 K. They say how a perfect crystal gives at first, and nothing of when it yields or breaks. Our DFT code, VASP or ABINIT gives the forces and stresses, and our own scripts fit the constants to them. Outside our DFT code they also relax the atoms, and they correct VASP's stress for its cutoff."}, "notes": ["VASP strained the relaxed crystal, in r²SCAN."], "values": {"bulk_modulus_in_GPa": 31, "shear_modulus_in_GPa": 16, "Young's_modulus_in_GPa": 42}, "structure": {"cell": {"a": 6.526}, "sites": [["Na", "4a", 0.069, 0.069, 0.069], ["Cl", "4a", 0.4153, 0.4153, 0.4153], ["O", "12b", 0.0007, 0.1994, 0.4059]], "relaxed_in": "r²SCAN", "starting_structure": "a measured one from the Crystallography Open Database"}, "notes_on_the_results": {"notes": ["Elastic constants in GPa (atoms relaxed under strains of about 1%): C₁₁ = 60.7, C₁₂ = 16.4, C₄₄ = 13.4.", "A polycrystal, by Hill's mean: bulk modulus 31.2 GPa, shear modulus 16.4 GPa, Young's modulus 41.8 GPa, Poisson's ratio 0.28."]}, "run_times": {"this_calculation": ["The learned potential PET-OMat, finite-difference Hessian to precondition DFT's relaxation, 3 runs (20 atoms): 11 to 13 s each on 4 vCPUs (Intel Xeon), summing to 36 s.", "VASP, r²SCAN relaxation in a fixed cell for the elastic constants, 3 runs (20 atoms, 5×5×5 k-mesh): from 3.8 min (3 steps) to 13 min (5 steps) on 16 vCPUs, summing to 29 min.", "Together these used 7.9 vCPU-hours."]}}